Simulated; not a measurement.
{"formula": "ScHf", "space_group": "Pmmn", "property": "electric field gradients and quadrupole couplings", "method": {"name": "r²SCAN", "program": "dft", "known_error": "In our tests on 74 crystals, 83 quadrupole couplings of various elements lay typically 10% from the measured ones, and within 25% four times in five, though small ones can be far off."}, "notes": ["The gradients are for atoms at rest. Vzz is the tensor's principal value of largest size. A coupling is the size of eQVzz/h, for the isotope's tabulated quadrupole moment Q (Stone, IAEA, INDC(NDS)-0833, 2021).", "Spin–orbit coupling is left out, which can move the gradients at and beside Hf. In our tests it moved some heavy elements' by next to nothing, and Bi's in Bi₂Se₃ by over half."], "caution": "Some of these results are doubtful; see the notes after them.", "structure": {"origin_choice": 2, "cell": {"a": 3.228, "b": 5.042, "c": 5.713}, "sites": [["Sc", "2a", 0.25, 0.25, 0.0927], ["Hf", "2b", 0.25, 0.75, 0.4207]], "relaxed_in": "r²SCAN", "starting_structure": "a calculated one from the Alexandria database"}, "values": {"sites": {"Sc": {"Vzz_1e21_V_per_m2": -2.87, "asymmetry": 0.97, "isotope": "45Sc", "quadrupole_coupling_size_MHz": 15.2, "highest_NQR_line_MHz": 2.93}, "Hf": {"Vzz_1e21_V_per_m2": -11.3, "asymmetry": 0.8, "isotope": "177Hf", "quadrupole_coupling_size_MHz": 920, "highest_NQR_line_MHz": 184}}}, "ground_state": {"method": "r²SCAN", "program": "dft", "energy_above_hull_meV_per_atom": 23, "magnetic_order": "none"}, "notes_on_the_results": {"notes": ["At Hf, a coarser mesh of k-points may change the gradient by up to a quarter, or by 0.04 × 10²¹ V/m² where it is small.", "Where the asymmetry is near 1, Vzz's sign and axis say little."]}, "run_times": {"this_property": ["r²SCAN single point with electric field gradients, 2 runs (4 atoms): 17 s (4,356 k-points) and 33 s (10,500 k-points) on 16 vCPUs (AMD EPYC)."]}}